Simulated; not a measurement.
{"formula": "BaSr2AlO4F", "space_group": "I4/mcm", "property": "point defect", "of": {"defect": "S on F's site"}, "method": {"name": "HSE06 supercell at one k-point, with the atoms held where r²SCAN left them after a search in PBEsol, and corrected for its size", "program": "VASP 6.6.1, with our DFT code for the band gap and the permittivities, and pydefect 0.10.1 for the correction", "known_error": "Only two deep acceptors' levels were checked, which were 0.06 and 0.13 eV deeper than measured."}, "notes": ["Charges from +1 to −1 were calculated, in a supercell of 72 atoms whose images lie 9.8 Å apart. There, at one mean-value k-point, away from Γ, VASP relaxed seven defect structures with PBEsol, and then, with r²SCAN, the best at each charge that the defect held. A relaxation stops, often at its first step in the second functional, once it is predicted to gain under 4 meV more in the first or 8 meV in the second, and that gain is counted. One that runs out of steps may have up to 50 meV left. The size correction (after Kumagai and Oba) uses a static permittivity of 12.2 to 13.9 by axis.", "Only the nearest neighbours are listed, so longer bonds may be left out.", "The remaining notes are on the crystal's structure and ground state.", "The gap in r²SCAN is typically 20 to 30% too narrow, by our tests."], "caution": "Some of these results are doubtful; see the notes after them.", "structure": {"cell": {"a": 6.901, "c": 11.206}, "sites": [["Ba", "4a", 0, 0, 0.25], ["Sr", "8h", 0.1688, 0.6688, 0], ["Al", "4b", 0, 0.5, 0.25], ["O", "16l", 0.1385, 0.6385, 0.3535], ["F", "4c", 0, 0, 0]], "relaxed_in": "r²SCAN", "starting_structure": "a calculated one from the Materials Cloud three-dimensional crystals database, as copied in the data set Massive Atomic Diversity"}, "values": {"host_band_gap_eV": 6.12, "stable_charges": [0, -1], "transition_levels": [{"charges": "0/-1", "above_valence_band_eV": 0.82, "below_conduction_band_eV": 5.3}]}, "ground_state": {"method": "r²SCAN", "program": "our DFT code", "energy_above_hull_meV_per_atom": 0, "magnetic_order": "none"}, "notes_on_the_results": {"notes": ["VASP then ran HSE06 on two of the defect's structures and on the perfect cell, with the atoms held. Those are the states that were stable in r²SCAN or might become so, and the hybrid hasn't tested any other charge. The valence-band top is the perfect cell's highest level, moved by r²SCAN's step from its k-point to the true top, and the gap of 6.1 eV is HSE06's by our DFT code.", "As the Fermi level rises through the gap, the defect's charge goes from 0 to −1. (0/−1) lies 0.82 eV above the valence-band top and 5.30 eV below the conduction-band bottom. No positive state was found to be stable in the gap.", "Counting from the valence-band top, the study from r²SCAN's energies, in the same gap, has (0/−1) at 1.02 eV.", "At a charge of −1, it has 4 Sr at 2.69 Å and 2 Ba at 2.87 Å, where F had 4 Sr at 2.57 Å and 2 Ba at 2.80 Å. At a charge of 0, with one unpaired electron and 60% of the atoms' spin on one S, it has 4 Sr at 2.72 Å, 2 Ba at 2.92 Å and 8 O at 3.13 to 3.27 Å, where F had 4 Sr at 2.57 Å, 2 Ba at 2.80 Å and 8 O at 3.14 Å.", "HSE06 often makes so wide a gap too narrow, by a few tenths of an eV or, in the widest, by over 2 eV, so levels may lie further from one edge or both than is given, and one just inside the true gap may be missed."]}, "run_times": {"this_property": ["Our DFT code, r²SCAN single point (18 atoms, 32 k-points): 8 s on 4 vCPUs (AMD EPYC).", "Our DFT code, HSE06 single point with band energies (18 atoms, 3×3×3 k-mesh, bands at 2 k-points): 40 s on 16 vCPUs (AMD EPYC).", "Our DFT code, r²SCAN single point with band energies (18 atoms, 75 k-points, bands at 4 k-points): 9 s on 4 vCPUs (AMD EPYC).", "Our DFT code, r²SCAN DFPT Γ-point phonons, permittivity and Born charges with their ground state (18 atoms, 32 k-points, further k-points of its own for the field's response): 32 s on 16 vCPUs (AMD EPYC).", "pydefect, finite-size charge corrections, 8 runs: 2 to 3 s each on 4 vCPUs, summing to 22 s.", "Its runs, timed or not, include those on the perfect crystal, and the semilocal search for the defect's structures."]}}